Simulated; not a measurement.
{"formula": "Nb3Fe8Al", "space_group": "P3m1", "property": "magnetic moments under pressure", "method": {"name": "r²SCAN, from cells of slightly less and more volume with the shape and atoms relaxed, at 0 K", "program": "dft", "known_error": "In our tests of r²SCAN on three strongly magnetic metals, the net moment's fall with pressure was within 12% of the measured one in two of them, but three times too small in YFe₂, and in 29 crystals whose d ln m/d ln V was 1 or more, another meta-GGA found no magnetic order in half, and typically differed by a factor of two in the rest."}, "notes": ["The remaining notes are on the crystal's structure and ground state.", "r²SCAN puts the magnetic metals Cr, Fe and Co too low in energy beside many of their compounds, so one that has been made can seem unstable, most of all where that element is among its competing phases.", "r²SCAN can give a metal moments that are too large, or that the real one lacks, and can choose the wrong order."], "caution": "The crystal's structure or ground state is in some doubt; see the notes after the results.", "values": {"log_moment_slope_with_log_volume": 1.41, "hydrostatic_bulk_modulus_GPa": 162}, "structure": {"cell": {"a": 4.849, "c": 7.88}, "sites": [["Nb", "1a", 0, 0, 0], ["Nb", "1a", 0, 0, 0.3851], ["Nb", "1b", "1/3", "2/3", 0.5072], ["Fe", "1c", "2/3", "1/3", 0.4424], ["Fe", "1c", "2/3", "1/3", 0.942], ["Fe", "3d", 0.4972, 0.5028, 0.192], ["Fe", "3d", 0.8347, 0.1653, 0.6945], ["Al", "1b", "1/3", "2/3", 0.8828]], "relaxed_in": "r²SCAN", "starting_structure": "a calculated one from the Materials Project"}, "ground_state": {"method": "r²SCAN", "program": "dft", "energy_above_hull_meV_per_atom": 42, "magnetic_order": "ferrimagnetic", "kind_of_order_is_decided_in_this_method": false}, "notes_on_the_results": {"notes": ["With 2% less and more volume (steps of 0.02 in ln V), and the shape and atoms relaxed, in the same magnetic order, the pressure changes by +3.38 and −3.09 GPa, which is a bulk modulus of 162 GPa. Each 1% of volume changes a by 0.34% and c by 0.33%.", "The integral of the spin density's size, which is 1.93 μB per atom, changes by −2.86% when squeezed and by +2.78% when stretched, so d ln m/d ln V is 1.41. The net moment changes by −0.326 and +0.317 μB per formula unit.", "The remaining notes are on the crystal's structure and ground state.", "The magnetic order is undecided, since the lowest states are too close to rank with confidence."]}, "run_times": {"this_property": ["r²SCAN relaxation in a fixed cell, 5 runs (12 atoms, 700 k-points, spin-polarised): from 33 s (3 steps) to 83 s (4 steps) on 16 vCPUs, summing to 4.5 min."]}}